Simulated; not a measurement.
{"formula": "KIO3", "space_group": "R3m", "property": "relaxed structure and ground state", "method": {"name": "PBE+D3", "program": "dft", "in_general": "The crystal is relaxed with density functional theory in a plane-wave PAW code, using PBE+D3, with spin. That is PBE, a GGA functional, with the D3(BJ) correction for dispersion forces. DFT starts from a learned potential's guess (PET-MAD or PET-OMat) where that lies near the starting structure, and from the starting structure too where the guess goes far. A few collinear magnetic orders are tried wherever a moment survives, and the relaxation keeps the starting symmetry unless such an order lowers it. All this is at 0 K, for perfectly ordered crystals, without zero-point energy, spin–orbit coupling or a Hubbard U.", "caveats": ["At room temperature the crystal is triclinic, so a measurement may be of that form and not of this one."]}, "structure": {"cell": {"a": 6.214, "c": 7.95}, "sites": [["K", "3a", 0, 0, 0], ["I", "3a", 0, 0, 0.5016], ["O", "9b", 0.151, 0.849, 0.3924]], "relaxed_in": "PBE+D3", "starting_structure": "a calculated one from the Materials Project", "before_relaxation": {"space_group": "R3m", "cell": {"a": 6.203, "c": 7.864}, "sites": [["K", "3a", 0, 0, 0], ["I", "3a", 0, 0, 0.4985], ["O", "9b", 0.1488, 0.8512, 0.3883]]}}, "values": {"volume_Å3_per_atom": 17.72, "density_g_per_cm3": 4.01, "formation_energy_eV_per_atom": -1.0, "band_gap_eV": 2.29, "least_direct_gap_eV": 2.29, "magnetic_order": "none"}, "notes_on_the_results": {"notes": ["Relaxed KIO₃: space group R3m, 5 atoms in the primitive cell, 17.72 Å³ per atom, 4.01 g/cm³", "Neighbours: K has 12 O (3 at 2.93, 6 at 3.15 and 3 at 3.52 Å) [KO₁₂ cuboctahedron]. I has 3 O at 1.84 Å [IO₃ trigonal pyramid]. O has 1 I at 1.84 Å and 4 K (1 at 2.93, 2 at 3.15 and 1 at 3.52 Å). The shortest K–I distance is 3.82 Å.", "Formation energy: −1.000 eV per atom, from bcc K (space group Im-3m), solid I₂ (space group Cmce) and O₂ molecules.", "Magnetism: no moments survive from a start with parallel spins.", "Band gap (PBE+D3): 2.29 eV, direct, at the zone-boundary point k = (0, 0, 1.5). Here k is in the reciprocal axes of the conventional cell."]}, "run_times": {"this_calculation": ["PBE+D3 single point, 2 runs (5 atoms): 2 s (500 k-points) and 3 s (108 k-points, spin-polarised) on 4 vCPUs (AMD EPYC).", "PBE+D3 relaxation (5 atoms, 108 k-points, 7 steps): 6 s on 4 vCPUs (AMD EPYC).", "PBE+D3 single point with band energies, 2 runs (5 atoms, 108 k-points): 3 s (bands at 10 k-points) and 6 s (bands at 102 k-points) on 4 vCPUs (AMD EPYC).", "s-dftd3, D3 dispersion energies at several volumes (5 atoms): 1 s on 4 vCPUs (AMD EPYC).", "Together these used 84 vCPU-seconds."]}}